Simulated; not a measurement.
{"formula": "Sr2NiIrO6", "space_group": "P2_1/c", "property": "band gap", "method": {"name": "HSE06, without phonons or spin–orbit coupling", "program": "dft", "known_error": "In our tests on 44 magnetic insulators of 3d metals, HSE06 missed the measured gap, mostly an edge of absorption, by 0.7 eV on average, and was usually too wide."}, "notes": ["Whether the gap is direct is judged in the zone of the magnetic cell, which is twice as large as the crystal's primitive cell and folds its bands.", "Spin–orbit coupling, which is left out, may change this gap.", "An atomic sphere holds only a third to three quarters of a 4d or 5d ion's spin.", "The remaining notes are on the crystal's structure and ground state.", "The magnetic orders were compared without spin–orbit coupling, which is strong on Ir, and can change which is lowest.", "r²SCAN+U can choose the wrong magnetic order, or give one to a crystal that really has none."], "caution": "Some of these results are doubtful; see the notes after them.", "values": {"band_gap_eV": 2.0, "gap_type": "direct", "least_direct_gap_eV": 2.0, "band_gap_with_spin_orbit_eV": null, "sizes_of_the_largest_moments_within_atomic_spheres_μB": {"Ni": 1.72, "Ir": 1.23, "O": 0.21}}, "structure": {"cell": {"a": 5.58, "b": 5.548, "c": 9.641, "beta": 125.27}, "sites": [["Sr", "4e", 0.2525, 0.019, 0.7497], ["Ni", "2a", 0, 0, 0], ["Ir", "2d", 0.5, 0, 0.5], ["O", "4e", 0.2084, 0.0036, 0.2575], ["O", "4e", 0.2591, 0.7177, 0.0263], ["O", "4e", 0.3098, 0.2307, 0.0257]], "relaxed_in": "r²SCAN+U (U = 2.4 eV on Ni)", "starting_structure": "a calculated one from the Alexandria database"}, "ground_state": {"method": "r²SCAN+U", "program": "dft", "energy_above_hull_meV_per_atom": 0, "band_gap_eV": 0.87, "band_gap_with_spin_orbit_eV": 0.69, "magnetic_order": "antiferromagnetic"}, "notes_on_the_results": {"notes": ["HSE06 can hold up moments and open a false gap in a compound of a 4d or 5d metal that is really a metal, as many ruthenates and molybdates are.", "HSE06 with spin–orbit coupling isn't set up here for magnets. The change that the coupling makes in r²SCAN+U would leave a gap of 1.83 eV, but what it does to this partly filled shell there needn't hold in HSE06.", "The remaining notes are on the crystal's structure and ground state.", "In its magnetic order, a distortion shifts atoms by up to 0.02 Å, which is averaged out in the structure that is given.", "The ground state's band edges weren't searched for again with spin–orbit coupling, so its gap with that may be too wide."]}, "run_times": {"this_property": ["HSE06 single point with band energies (40 atoms, 18 k-points, bands at 10 k-points, spin-polarised): 4.7 min on 32 vCPUs (Intel Xeon)."]}}